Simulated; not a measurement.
{"formula": "C16H13BN2", "space_group": "P2_1", "property": "effective masses", "method": {"name": "r²SCAN+rVV10 without spin–orbit coupling or phonons, as the bare bands' conductivity masses, averaged over each edge's carriers at 300 K", "program": "The DFT code and BoltzTraP2 26.3.1"}, "notes": ["A carrier's mass is the harmonic mean over directions.", "The distance to the next band is the least at one k-point, among the states within 0.1 eV of the edge.", "Values are capped at 50 mₑ. A heavier mass is only rough, and the interpolation's noise can make it far too light.", "Coordinates of k are in the reciprocal axes of the conventional cell.", "The remaining notes are on the crystal's structure and ground state.", "In a crystal of molecules, the gap in r²SCAN+rVV10 was typically 35 to 45% narrower than by G₀W₀ in our tests."], "caution": "Some of these results are doubtful; see the notes after them.", "values": {"electron_mass_mₑ": 2.6, "electron_masses_by_direction_mₑ": {"at 2° from [101]": 1.5, "along b": 2.3, "at 2° from [10−1]": 26}, "electron_density_of_states_mass_mₑ": 4.7, "effective_density_of_conduction_states_at_300_K_per_cm3": 2.6e+20, "conduction_bottom_at": "near k = (0.47, 0.41, −0.45)", "distance_to_the_next_conduction_band_eV": 0.0, "hole_mass_mₑ": 5.3, "hole_masses_by_direction_mₑ": {"along b": 1.8, "at 5° from [101]": "over 50", "along [10−1]": "over 50"}, "hole_density_of_states_mass_mₑ": 11, "effective_density_of_valence_states_at_300_K_per_cm3": 9.2e+20, "valence_top_at": "zone-boundary point k = (0, 0.5, 0.5)", "distance_to_the_next_valence_band_eV": 0.0}, "structure": {"cell": {"a": 10.722, "b": 5.34, "c": 11.352, "beta": 115.92}, "sites": [["C", "2a", 0.0048, -0.0104, 0.2626], ["C", "2a", 0.0544, 0.3996, 0.4267], ["C", "2a", 0.0734, 0.8739, 0.6814], ["C", "2a", 0.0984, 0.6684, 0.7642], ["C", "2a", 0.1324, 0.0174, 0.3704], ["C", "2a", 0.1605, 0.2233, 0.4548], ["C", "2a", 0.1822, 0.7147, 0.1019], ["C", "2a", 0.2055, 0.525, 0.191], ["C", "2a", 0.274, 0.0697, 0.0222], ["C", "2a", 0.2917, 0.8752, 0.1127], ["C", "2a", 0.3373, 0.4858, 0.2941], ["C", "2a", 0.3835, 0.2204, 0.0362], ["C", "2a", 0.4258, 0.8387, 0.2184], ["C", "2a", 0.4468, 0.6394, 0.3082], ["C", "2a", 0.4632, 0.5, 0.7684], ["C", "2a", 0.485, 0.6885, 0.8591], ["H", "2a", 0.0127, 0.3302, 0.8014], ["H", "2a", 0.0707, 0.5629, 0.4886], ["H", "2a", 0.0801, 0.743, 0.0218], ["H", "2a", 0.1219, 0.4004, 0.1822], ["H", "2a", 0.1524, 1.0165, 0.702], ["H", "2a", 0.1964, 0.6499, 0.8506], ["H", "2a", 0.172, 0.0987, 0.9425], ["H", "2a", 0.2106, 0.8748, 0.3866], ["H", "2a", 0.2591, 0.5788, 0.6585], ["H", "2a", 0.3553, 0.3303, 0.3608], ["H", "2a", 0.3695, 0.3697, 0.9669], ["H", "2a", 0.4011, 0.814, 0.8485], ["H", "2a", 0.411, 0.9544, 0.5337], ["B", "2a", 0.3062, 0.2615, 0.5717], ["N", "2a", 0.3348, 0.4612, 0.6629], ["N", "2a", 0.4207, 0.1028, 0.5923]], "relaxed_in": "r²SCAN+rVV10", "starting_structure": "a measured one from the Crystallography Open Database"}, "ground_state": {"method": "r²SCAN+rVV10", "program": "dft", "energy_above_hull_meV_per_atom": 155, "magnetic_order": "none"}, "notes_on_the_results": {"notes": ["Holes, whose edge lies at the zone-boundary point k = (0, 0.5, 0.5): 1.78 mₑ along b, 120 at 5° from [101] and 620 along [10−1], with a harmonic mean of 5.26. Their density-of-states mass, with all bands and valleys, is 11.0 mₑ. Two bands meet at the edge, to within 5 meV.", "The remaining notes are on the crystal's structure and ground state.", "Its volume ends 6% smaller than in the measured structure from which it began. The calculation leaves out thermal and zero-point expansion."], "on_the_method": {"known_error": "We have no test on crystals of molecules or on bands as narrow as its holes', whose masses depend strongly on the functional, and whose real carriers often hop as small polarons."}}, "run_times": {"this_property": ["r²SCAN+rVV10 single point with band energies, 6 runs (64 atoms, 24 k-points): from 24 s (bands at 2 k-points) to 2.5 min (bands at 204 k-points) on 16 vCPUs, summing to 8.5 min.", "BoltzTraP2, band interpolation and Boltzmann transport (64 atoms, 6 bands, 427 irreducible k-points): 5 s on 4 vCPUs (AMD EPYC).", "Together these used 2.3 vCPU-hours."]}}